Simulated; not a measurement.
{"formula": "Hf3CuAl3Ge2", "space_group": "P-62m", "property": "orbital make-up of the electronic states", "method": {"name": "r²SCAN, with Löwdin's projections of the states", "program": "our DFT code", "known_error": "In our tests on 61 crystals, our DFT code and VASP agreed within 0.05 eV on a centre and 1 point on a share nine times in ten, but another choice of orbitals often changes a share by 10 to 60% of itself, and typically moves a centre by 0.1 eV, or by 0.3 for an early metal's d and 0.7 for a metal's p."}, "notes": ["Our DFT code projects the states on free atoms' orbitals, made orthogonal by Löwdin's method, and our own script averages over energy, so counts and shares are approximate.", "A shell's centre is the mean energy of the middle 80% of its filled states, over all its element's atoms, and its marks are the means around their 10% and 90% points. Its count includes its share of the bonds, so a formally empty shell has one too.", "Energies are from the Fermi level, and states are counted down to −12 eV, or −17 for Hf 5d, Al 3p, Ge 4s and Ge 4p. A shell may have gaps between its marks, so its centre is a mean and needn't be a level. Weight in a distant band can pull a mark far out, and the centre too.", "Densities of states are of both spins, and are converged to about 5%, except beside narrow peaks and in dips. Those at the Fermi level are averaged over about 0.1 eV, so beside a steep edge they take in its tail.", "The rest of the states lies in shells that aren't named, such as most elements' outer s, or in no orbital, as between the atoms. Most metals' empty p shells aren't projected on, so their neighbours' counts and shares take in part of that weight.", "These states are calculated without spin–orbit coupling, which would split Hf 5d."], "structure": {"cell": {"a": 6.756, "c": 3.776}, "sites": [["Hf", "3f", 0.3912, 0, 0], ["Cu", "1a", 0, 0, 0], ["Al", "3g", 0.7578, 0, 0.5], ["Ge", "2d", "1/3", "2/3", 0.5]], "relaxed_in": "r²SCAN", "starting_structure": "a calculated one from the Alexandria database"}, "values": {"filled_shells": {"Hf 5d": {"electrons_per_atom": 3.3, "centre_eV": -2.85, "lower_mark_eV": -7.3, "upper_mark_eV": -0.6}, "Cu 3d": {"electrons_per_atom": 9.6, "centre_eV": -4.67, "lower_mark_eV": -5.4, "upper_mark_eV": -3.5}, "Al 3p": {"electrons_per_atom": 2.3, "centre_eV": -4.43, "lower_mark_eV": -9.5, "upper_mark_eV": -1.3}, "Ge 4s": {"electrons_per_atom": 1.2, "centre_eV": -10.08, "lower_mark_eV": -11.6, "upper_mark_eV": -5.6}, "Ge 4p": {"electrons_per_atom": 3.0, "centre_eV": -4.15, "lower_mark_eV": -7.1, "upper_mark_eV": -1.8}}, "states_at_the_fermi_level_per_eV_per_atom": 0.14, "mean_states_per_eV_per_atom_in_ranges_from_the_fermi_level": {"−1.5 to 0 eV": 0.41, "−0.3 to 0 eV": 0.16, "0 to 0.3 eV": 0.39, "0 to 1.5 eV": 0.54}, "shares_at_the_fermi_level_percent": {"Hf 5d": 69, "Al 3p": 10, "Ge 4p": 3, "Cu 3d": 2, "Ge 4s": 1, "the rest": 15}, "states_at_the_fermi_level_per_eV_per_atom_of_its_element": {"Hf 5d": 0.28, "Cu 3d": 0.024, "Al 3p": 0.041, "Ge 4s": 0.003, "Ge 4p": 0.02}}, "ground_state": {"method": "r²SCAN", "program": "our DFT code", "energy_above_hull_meV_per_atom": 28, "magnetic_order": "none"}, "notes_on_the_results": {"notes": ["Within 1.5 eV of the Fermi level the density of states, per eV and atom and averaged over about 0.1 eV, is highest (0.71) at +1.35 eV. Within 1.5 eV of the Fermi level it is lowest (0.11) at −0.05 eV."]}, "run_times": {"this_property": ["Our DFT code, r²SCAN single point with density of states (9 atoms, 360 k-points, 2,057-point k-mesh for the density of states): 76 s on 4 vCPUs (AMD EPYC)."]}}